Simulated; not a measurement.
{"formula": "NiRh4IrGa2", "space_group": "P4/mmm", "property": "relaxed structure and formation energy", "method": {"name": "r²SCAN", "program": "dft", "known_error": "On magnetic metals in our tests, it missed measured formation enthalpies by 0.08 eV per atom and volumes by 2% on average. Its competing phases and elements may have used any of our builds. Put on one zero, their energies agreed within 0.13 meV per atom in nine of ten, but about one magnetic run in fifty ended in another state."}, "notes": ["A learned potential took the relaxation's first steps, and DFT finished it. No distortion of lower symmetry was looked for, except any that an order of spins or orbitals brings, so the crystal may be unstable against one.", "The values with spin–orbit coupling rest on a further run, with no atom moved and the spins started along c. All the others leave it out.", "The hull is built from a list of measured and predicted phases of these elements, in the same method. Most of those were relaxed by a learned potential and then loosely by DFT, which in a few left the potential's cell as it was.", "In our tests the cohesive energies of 22 transition metals missed by 0.4 eV per atom on average, and a compound carries its elements' errors in proportion.", "The states at the Fermi level are averaged over about 0.1 eV.", "A label such as Ga1 counts that element's sites, in the structure's order.", "Our list of phases has no other structure of this formula, so none was compared.", "r²SCAN can give a metal moments that are too large, or that the real one lacks, and can choose the wrong order."], "caution": "Some of these results are doubtful; see the notes after them.", "structure": {"cell": {"a": 3.89, "c": 7.104}, "sites": [["Ni", "1a", 0, 0, 0], ["Rh", "4i", 0, 0.5, 0.2417], ["Ir", "1d", 0.5, 0.5, 0.5], ["Ga", "1b", 0, 0, 0.5], ["Ga", "1c", 0.5, 0.5, 0]], "relaxed_in": "r²SCAN", "before_relaxation": {"source": "a calculated one from the Open Quantum Materials Database", "space_group": "P4/mmm", "cell": {"a": 3.914, "c": 7.226}, "sites": [["Ni", "1a", 0, 0, 0], ["Rh", "4i", 0, 0.5, 0.244], ["Ir", "1d", 0.5, 0.5, 0.5], ["Ga", "1b", 0, 0, 0.5], ["Ga", "1c", 0.5, 0.5, 0]]}}, "values": {"formation_energy_eV_per_atom": -0.308, "energy_above_hull_meV_per_atom": 103, "cohesive_energy_eV_per_atom": 5.21, "band_gap_eV": 0.0, "states_at_fermi_level_per_eV_per_atom": 0.67, "unenhanced_sommerfeld_coefficient_mJ_per_K2_per_mol_of_atoms": 1.59, "density_g_per_cm3": 12.39, "volume_Å3_per_atom": 13.44, "magnetic_order": "antiferromagnetic", "kind_of_order_is_decided_in_this_method": false, "net_moment_μB_per_formula_unit": 0.0, "formation_energy_with_spin_orbit_eV_per_atom": -0.315, "band_gap_with_spin_orbit_eV": 0.0, "states_at_fermi_level_with_spin_orbit_per_eV_per_atom": 0.58, "dimensions_of_bonding": 3, "is_polar": false, "nearest_neighbours_Å": {"Ni–Rh": 2.59, "Rh–Ga": 2.59, "Rh–Ir": 2.67}, "neighbours": {"Ni": "8 Rh at 2.59 Å and 4 Ga at 2.75 Å [cuboctahedron]", "Rh": "2 Ni at 2.59 Å, 4 Ga (2 at 2.59 and 2 at 2.67 Å), 2 Ir at 2.67 Å and 4 Rh at 2.75 Å [cuboctahedron]", "Ir": "8 Rh at 2.67 Å and 4 Ga at 2.75 Å [cuboctahedron]", "Ga1": "8 Rh at 2.67 Å and 4 Ir at 2.75 Å [cuboctahedron]", "Ga2": "8 Rh at 2.59 Å and 4 Ni at 2.75 Å [cuboctahedron]"}, "shortest_distances_of_other_pairs_Å": {"Ni–Ni": 3.89, "Ir–Ir": 3.89, "Ga–Ga": 3.89}, "lowest_mixture_of_other_formulas": [{"formula": "NiRh3Ga2", "space_group": "P-3m1", "share_of_atoms": 0.75, "formation_energy_eV_per_atom": -0.539, "structure_is_by_analogy": true}, {"formula": "Rh4Ir5", "space_group": "I4/mmm", "share_of_atoms": 0.188, "formation_energy_eV_per_atom": -0.028, "structure_is_from": "OQMD"}, {"formula": "Rh2Ir", "space_group": "Immm", "share_of_atoms": 0.062, "formation_energy_eV_per_atom": -0.025, "structure_is_from": "Alexandria"}], "energy_above_that_mixture_meV_per_atom": 103}, "notes_on_the_results": {"notes": ["The formation energy is relative to ferromagnetic fcc Ni, fcc Rh, fcc Ir and α-Ga.", "The magnetic order is undecided, since the lowest states are too close to rank with confidence."]}, "run_times": {"relaxation_and_ground_state": ["The learned potential PET-OMat, first guess at the structure, which DFT may not use (8 atoms): 8 s on 4 vCPUs (Intel Xeon).", "r²SCAN single point, 11 runs: from 8 s (8 atoms, 392 k-points, light settings) to 28 s (16 atoms, 200 k-points, spin-polarised, light settings) on 4 vCPUs (AMD EPYC), summing to 3.5 min.", "r²SCAN single point, 5 runs (spin-polarised): from 17 s (16 atoms, 400 k-points) to 49 s (32 atoms, 200 k-points) on 16 vCPUs (AMD EPYC), summing to 2.1 min.", "r²SCAN relaxation, 2 runs (spin-polarised, 5 steps): 14 s (8 atoms, 384 k-points) and 32 s (32 atoms, 100 k-points) on 16 vCPUs (AMD EPYC).", "r²SCAN single point with band energies (16 atoms, 400 k-points, bands at 123 k-points, spin-polarised): 41 s on 16 vCPUs (AMD EPYC).", "r²SCAN single point with density of states (16 atoms, 98 k-points, 784-point k-mesh for the density of states, spin-polarised): 22 s on 16 vCPUs (AMD EPYC).", "r²SCAN+SOC single point with density of states (16 atoms, 98 k-points, 784-point k-mesh for the density of states): 67 s on 16 vCPUs (AMD EPYC).", "Together these used 96 vCPU-minutes."]}}